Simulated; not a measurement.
{"formula": "V6Mn5Fe", "space_group": "Immm", "property": "orbital make-up of the electronic states", "method": {"name": "r²SCAN, with Löwdin's projections of the states", "program": "our DFT code", "known_error": "In our tests on 61 crystals, our DFT code and VASP agreed within 0.05 eV on a centre and 1 point on a share nine times in ten, but another choice of orbitals often changes a share by 10 to 60% of itself, and typically moves a centre by 0.1 eV, or by 0.3 for an early metal's d and 0.7 for a metal's p."}, "notes": ["Our DFT code projects the states on free atoms' orbitals, made orthogonal by Löwdin's method, and our own script averages over energy, so counts and shares are approximate.", "A shell's centre is the mean energy of the middle 80% of its filled states, over all its element's atoms, and its marks are the means around their 10% and 90% points. Its count includes its share of the bonds, so a formally empty shell has one too.", "Energies are from the Fermi level, and states are counted down to −12 eV, or −17 for V 3d. A shell may have gaps between its marks, so its centre is a mean and needn't be a level. Weight in a distant band can pull a mark far out, and the centre too.", "Densities of states are of both spins, and are converged to about 5%, except beside narrow peaks and in dips. Those at the Fermi level are averaged over about 0.1 eV, so beside a steep edge they take in its tail.", "The rest of the states lies in shells that aren't named, such as most elements' outer s, or in no orbital, as between the atoms. Most metals' empty p shells aren't projected on, so their neighbours' counts and shares take in part of that weight.", "The remaining notes are on the crystal's structure and ground state.", "r²SCAN puts the magnetic metals Cr, Fe and Co too low in energy beside many of their compounds, so one that has been made can seem unstable, most of all where that element is among its competing phases.", "r²SCAN can give a metal moments that are too large, or that the real one lacks, and can choose the wrong order.", "r²SCAN's large moments on V made several metals' volumes over 5% too large in our tests."], "values": {"filled_shells": {"V 3d": {"electrons_per_atom": 3.9, "centre_eV": -1.98, "lower_mark_eV": -3.7, "upper_mark_eV": -0.6}, "Mn 3d": {"electrons_per_atom": 5.8, "centre_eV": -2.51, "lower_mark_eV": -3.8, "upper_mark_eV": -1.1}, "Fe 3d": {"electrons_per_atom": 6.7, "centre_eV": -3.07, "lower_mark_eV": -4.2, "upper_mark_eV": -1.3}}, "states_at_the_fermi_level_per_eV_per_atom": 0.61, "mean_states_per_eV_per_atom_in_ranges_from_the_fermi_level": {"−1.5 to 0 eV": 0.98, "−0.3 to 0 eV": 0.58, "0 to 0.3 eV": 0.44, "0 to 1.5 eV": 0.87}, "shares_at_the_fermi_level_percent": {"V 3d": 57, "Mn 3d": 21, "Fe 3d": 3, "the rest": 19}, "states_at_the_fermi_level_per_eV_per_atom_of_its_element": {"V 3d": 0.69, "Mn 3d": 0.31, "Fe 3d": 0.23}}, "structure": {"cell": {"a": 4.221, "b": 5.961, "c": 12.664}, "sites": [["V", "4g", 0, 0.2517, 0], ["V", "8l", 0, 0.2491, 0.3341], ["Mn", "2b", 0, 0.5, 0.5], ["Mn", "4i", 0, 0, 0.1661], ["Mn", "4j", 0.5, 0, 0.3325], ["Fe", "2c", 0.5, 0.5, 0]], "relaxed_in": "r²SCAN", "starting_structure": "a calculated one from the Alexandria database"}, "ground_state": {"method": "r²SCAN", "program": "our DFT code", "energy_above_hull_meV_per_atom": 3, "magnetic_order": "ferrimagnetic"}, "notes_on_the_results": {"notes": ["Within 1.5 eV of the Fermi level the density of states, per eV and atom and averaged over about 0.1 eV, is highest (1.83) at +1.45 eV. Within 1.5 eV of the Fermi level it is lowest (0.31) at +0.35 eV."]}, "run_times": {"this_property": ["Our DFT code, r²SCAN single point with density of states (12 atoms, 9×9×9 k-mesh, 16×16×16 k-mesh for the density of states, spin-polarised): 2.4 min on 16 vCPUs (AMD EPYC)."]}}